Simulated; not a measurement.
{"formula": "Cs3OAt", "space_group": "P6_3/mmc", "property": "electric field gradients and quadrupole couplings", "method": {"name": "r²SCAN+rVV10", "program": "dft", "known_error": "In our tests on 74 crystals, 83 quadrupole couplings of various elements lay typically 10% from the measured ones, and within 25% four times in five, though small ones can be far off."}, "notes": ["The gradients are for atoms at rest. Vzz is the tensor's principal value of largest size. A coupling is the size of eQVzz/h, for the isotope's tabulated quadrupole moment Q (Stone, IAEA, INDC(NDS)-0833, 2021).", "Spin–orbit coupling is left out, which can move the gradients at and beside At. In our tests it moved some heavy elements' by next to nothing, and Bi's in Bi₂Se₃ by over half.", "We haven't compared a gradient at At with measurement, so the known error doesn't cover it.", "The remaining notes are on the crystal's structure and ground state.", "Rough estimates, from structures that learned potentials relaxed, put some other structures of this formula higher, and DFT didn't calculate them.", "Nearly all the compounds of At from which the hull is built are copies of like elements' compounds, so a missing competing phase is likelier than usual.", "Spin–orbit coupling, left out unless a result names it, is strong in At. In our r²SCAN tests it raised four astatides' formation energies by 0.2 eV per At atom, lowered KAtF₄'s by as much, and narrowed the astatides' gaps by up to 0.9 eV.", "The gap in r²SCAN+rVV10 is typically 20 to 30% too narrow, by our tests."], "structure": {"cell": {"a": 8.099, "c": 7.098}, "sites": [["Cs", "6h", 0.8449, 0.6898, 0.25], ["O", "2a", 0, 0, 0], ["At", "2c", "1/3", "2/3", 0.25]], "relaxed_in": "r²SCAN+rVV10", "starting_structure": "a guess, made by putting other elements into another crystal's structure, with its cell estimated from like compounds, by learned potentials and a fit to DFT's volumes"}, "values": {"sites": {"Cs": {"Vzz_1e21_V_per_m2": 9.11, "asymmetry": 0.22, "isotope": "133Cs", "quadrupole_coupling_size_MHz": 0.755, "highest_NQR_line_MHz": 0.161}, "O": {"Vzz_1e21_V_per_m2": -1.34, "asymmetry": 0.0, "Vzz_axis": "along c", "isotope": "17O", "quadrupole_coupling_size_MHz": 0.827, "highest_NQR_line_MHz": 0.248}, "At": {"Vzz_1e21_V_per_m2": 2.11, "asymmetry": 0.0}}}, "ground_state": {"method": "r²SCAN+rVV10", "program": "dft", "energy_above_hull_meV_per_atom": 0, "magnetic_order": "none"}, "notes_on_the_results": {"notes": ["By Löwdin's projections, O's p orbital along the axis of Vzz holds 1.63 electrons, and the two across it 1.62 each on average. These counts move charge from anions to cations, so they compare only between sites with like neighbours, and to about 0.03 electron. In our tests an imbalance of under 0.2 electron followed the gradient poorly."]}, "run_times": {"this_property": ["r²SCAN+rVV10 single point with electric field gradients (10 atoms, 150 k-points): 32 s on 4 vCPUs (Intel Xeon).", "r²SCAN+rVV10 single point (10 atoms, 150 k-points): 55 s on 4 vCPUs (Intel Xeon).", "Together these used 5.8 vCPU-minutes."]}}